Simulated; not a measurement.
{"formula": "Li2Ca4Si4O13", "space_group": "P-1", "property": "spin–orbit splittings at the band edges", "method": {"name": "r²SCAN with spin–orbit coupling", "program": "dft", "known_error": "In our tests on 11 semiconductors with no atom heavier than tellurium, r²SCAN's split-off energies were typically 5% under the measured ones (in Carrier and Wei, arXiv:cond-mat/0403409), while its gaps are usually too narrow, and its spin splittings have had only one test against measurement (Sakano et al., arXiv:1205.3005)."}, "notes": ["The bands, and so the gap, were made self-consistent with spin–orbit coupling, with no atom moved.", "The crystal has an inversion, which with time reversal keeps every level twofold, so no band's spins are split.", "Coordinates of k are in the reciprocal axes of the conventional cell.", "The remaining notes are on the crystal's structure and ground state.", "The gap in r²SCAN is typically 20 to 30% too narrow, by our tests."], "values": {"r²SCAN_gap_without_the_coupling_eV": 5.21, "r²SCAN_gap_with_the_coupling_eV": 5.21, "valence_top_at": "near k = (0.08, 0.33, −0.25)", "conduction_bottom_at": "Γ", "valence_spin_splitting_meV": 0, "valence_spin_splitting_coefficient_α_eV_Å": 0, "conduction_spin_splitting_meV": 0, "conduction_spin_splitting_coefficient_α_eV_Å": 0}, "structure": {"cell": {"a": 7.168, "b": 8.214, "c": 10.451, "alpha": 70.82, "beta": 90.08, "gamma": 77.8}, "sites": [["Li", "2i", 0.1907, 0.076, 0.3886], ["Li", "2i", 0.2556, 0.0927, 0.9079], ["Ca", "2i", 0.0756, 0.7103, 0.9064], ["Ca", "2i", 0.0869, 0.6892, 0.5036], ["Ca", "2i", 0.43, 0.2918, 0.1083], ["Ca", "2i", 0.4313, 0.2964, 0.4962], ["Si", "2i", 0.0764, 0.5822, 0.2223], ["Si", "2i", 0.2613, 0.9259, 0.679], ["Si", "2i", 0.2833, 0.8839, 0.1953], ["Si", "2i", 0.3615, 0.4061, 0.7802], ["O", "2i", 0.0912, 0.8224, 0.6653], ["O", "2i", 0.1365, 0.4892, 0.3813], ["O", "2i", 0.1346, 0.4644, 0.1264], ["O", "2i", 0.1454, 0.7691, 0.1519], ["O", "2i", 0.1565, 0.3431, 0.7995], ["O", "2i", 0.2069, 0.1232, 0.5657], ["O", "2i", 0.227, 0.0884, 0.0989], ["O", "2i", 0.2674, 0.912, 0.8399], ["O", "2i", 0.2797, 0.8539, 0.3558], ["O", "2i", 0.3787, 0.5085, 0.8848], ["O", "2i", 0.3832, 0.4969, 0.622], ["O", "2i", 0.4793, 0.8306, 0.6603], ["O", "2i", 0.4984, 0.7964, 0.1583]], "relaxed_in": "r²SCAN", "starting_structure": "a calculated one from the Materials Project"}, "ground_state": {"method": "r²SCAN", "program": "dft", "energy_above_hull_meV_per_atom": 4, "magnetic_order": "none"}, "notes_on_the_results": {"notes": ["Without the coupling, neither edge is a threefold level that lies clear of the other bands, so no split-off energy is given."]}, "run_times": {"this_property": ["r²SCAN+SOC single point with band energies (46 atoms, 24 k-points, with a search for the band edges over many further k-points): 50 s on 16 vCPUs (AMD EPYC)."]}}